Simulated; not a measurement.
{"formula": "CaPd4Ga2", "space_group": "P4_2/mnm", "property": "electric field gradients and quadrupole couplings", "method": {"name": "r²SCAN", "program": "our DFT code", "known_error": "In our tests on 74 crystals, 83 quadrupole couplings of various elements lay typically 10% from the measured ones, and within 25% four times in five, though small ones can be far off."}, "notes": ["The gradients are for atoms at rest. Vzz is the tensor's principal value of largest size. A coupling is the size of eQVzz/h, for the isotope's tabulated quadrupole moment Q (Stone, IAEA, INDC(NDS)-0833, 2021).", "The gradient at Pd is what is left of large parts that cancel. In our repeats of gradients over 0.3 × 10²¹ V/m² that passed our other checks, our DFT code's and VASP's sizes differed by over a quarter at 3 of 36 sites of Pd and 12 of 55 of Pt."], "caution": "Some of these results are doubtful; see the notes after them.", "structure": {"cell": {"a": 7.827, "c": 3.923}, "sites": [["Ca", "2a", 0, 0, 0], ["Pd", "8i", 0.1672, 0.579, 0], ["Ga", "4f", 0.2742, 0.2742, 0]], "relaxed_in": "r²SCAN", "starting_structure": "a calculated one from the Alexandria database"}, "values": {"sites": {"Ca": {"Vzz_1e21_V_per_m2": 1.19, "asymmetry": 0.35, "isotope": "43Ca", "quadrupole_coupling_size_MHz": 1.18, "highest_NQR_line_MHz": 0.249}, "Pd": {"Vzz_1e21_V_per_m2": -5.15, "asymmetry": 0.35, "isotope": "105Pd", "quadrupole_coupling_size_MHz": 82.3, "highest_NQR_line_MHz": 24.1}, "Ga": {"Vzz_1e21_V_per_m2": 6.51, "asymmetry": 0.09, "Vzz_axis": "at right angles to c", "isotope": "69Ga", "quadrupole_coupling_size_MHz": 26.9, "highest_NQR_line_MHz": 13.5}}}, "ground_state": {"method": "r²SCAN", "program": "our DFT code", "energy_above_hull_meV_per_atom": 40, "magnetic_order": "none"}, "notes_on_the_results": {"notes": ["Among the atoms of Ga, Vzz lies along 2 different directions.", "By Löwdin's projections, Ga's p orbital along the axis of Vzz holds 0.71 electrons, and the two across it 0.76 each on average. These counts move charge from anions to cations, so they compare only between sites with like neighbours, and to about 0.03 electron. In our tests an imbalance of under 0.2 electron followed the gradient poorly.", "At Ca and Pd, a coarser mesh of k-points may change the gradient by up to a quarter, or by 0.04 × 10²¹ V/m² where it is small."]}, "run_times": {"this_property": ["Our DFT code, r²SCAN single point with electric field gradients (14 atoms, 784 k-points): 13 s on 16 vCPUs (AMD EPYC).", "Our DFT code, r²SCAN single point with electric field gradients (14 atoms, 400 k-points): 37 s on 4 vCPUs (AMD EPYC).", "Our DFT code, r²SCAN single point (14 atoms, 400 k-points): 56 s on 4 vCPUs (AMD EPYC).", "Together these used 9.7 vCPU-minutes."]}}